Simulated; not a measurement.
{"formula": "Fe5Co", "space_group": "Cmmm", "property": "Bader charges", "method": {"name": "r²SCAN, with Bader's analysis of the density", "program": "our DFT code", "known_error": "In our tests on over 100 crystals, our DFT code's and VASP's mean charges of an element differed by 0.01 e in the median, and by about 0.3 e at most, in perchlorates, where our DFT code's match a calculation with all the electrons."}, "notes": ["Sites are numbered by element in the order of the structure's list, and are given only where an element's atoms differ by 0.05 e or more.", "A Bader charge is not an oxidation state: in a salt it's usually smaller, and in an alloy it also counts how the atoms share the space.", "Our own script averages the atoms' charges, and gives any maximum of the density on a bond between two like atoms of a non-metal or metalloid to those atoms.", "Electrons between the atoms, as in an electride, count as an atom's unless the density has a maximum there.", "The remaining notes are on the crystal's structure and ground state.", "r²SCAN puts the magnetic metals Cr, Fe and Co too low in energy beside many of their compounds, so one that has been made can seem unstable, most of all where that element is among its competing phases.", "r²SCAN can give a metal moments that are too large, or that the real one lacks, and can choose the wrong order."], "values": {"mean_charges_e": {"Fe": 0.05, "Co": -0.26}, "charges_of_unlike_sites_e": {"Fe1": 0.14, "Fe2": 0.07, "Fe3": 0.0}, "mean_basin_volumes_Å3": {"Fe": 11.5, "Co": 12.0}}, "structure": {"cell": {"a": 4.028, "b": 12.098, "c": 2.844}, "sites": [["Fe", "2a", 0, 0, 0], ["Fe", "4i", 0, 0.3358, 0], ["Fe", "4j", 0, 0.168, 0.5], ["Co", "2c", 0.5, 0, 0.5]], "relaxed_in": "r²SCAN", "starting_structure": "a calculated one from the Alexandria database"}, "ground_state": {"method": "r²SCAN", "program": "our DFT code", "energy_above_hull_meV_per_atom": 5, "magnetic_order": "ferromagnetic"}, "run_times": {"this_property": ["Our DFT code, r²SCAN single point with Bader charges (6 atoms, 1,152 k-points, spin-polarised): 1.8 min on 4 vCPUs (AMD EPYC)."]}}